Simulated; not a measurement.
{"subject": "Diffusion of one S adatom on bare MgO(100)", "series": ["Adatoms on bare MgO(100), in which the adatom changes", "S adatoms on bare faces of compounds and semiconductors, in which the substrate changes"], "substrate": "The cell has Mg₄₈O₄₈ and one adatom, in 11.87 × 11.87 Å at 90°, and is 19.7 Å high. The slab was cut from the bulk crystal, with 3 planes, of which the lowest is held. Its back is bare. Its lattice constants are r²SCAN+rVV10's. The clean slab was relaxed in each semilocal method, also from one random shake, which found nothing lower by over 0.02 eV.", "method": {"r²SCAN+rVV10": "Plane-wave PAW in the DFT code, with a cutoff of 570 eV (the middle of a smooth one), 2 × 2 k-points shifted off Γ, Gaussian smearing of 0.01 eV extrapolated to zero, and a dipole correction. Spin is collinear, with a free moment. Each site and saddle is converged to 0.03 eV/Å on DFT's own forces, and each saddle's DFT curvature along its path is negative or nearly zero, unless a doubt says otherwise. Forces had an SCF tolerance of 1e-6 eV an atom, which is looser than the default. Each energy had the default, and the program's search for lower electronic states.", "rev-vdW-DF2": "Converged in the same way in the same cell, with a cutoff of 510 eV. r²SCAN+rVV10's points didn't give its barriers, so it had a search of its own, from those paths.", "PBEsol": "Converged in the same way in the same cell, with a cutoff of 510 eV. r²SCAN+rVV10's points didn't give its barriers, so it had a search of its own, from those paths.", "HSE06+D3(BJ)": "Single points on r²SCAN+rVV10's structures, at 510 eV, with the search for lower electronic states. D3 has its published weights, under which its coefficients can jump along a path, so the barriers are HSE06's without it. Only each route's highest saddle was repeated.", "search": "The learned potential PET-MAD-S v1.6.0, corrected to this case's 52 r²SCAN+rVV10 points, proposed the structures. From 6 unlike places it found 2 sites and traced 2 paths between sites. Exchange with the surface's atoms isn't covered. Every energy here is DFT's, but which sites a saddle joins, and the stability of each point in other directions, rest on that corrected potential. One more round let routes stop at minima beneath the surface that lie above the lowest site, and gave no clearly lower route on the corrected potential.", "left_out": "The energies have no zero-point or thermal part, and no spin–orbit coupling. The cell is neutral, and the surface has no defects but those named."}, "known_errors": ["Against 87 measured barriers on flat faces, mostly of metals, r²SCAN+rVV10's median error is 26% (0.08 eV), more often too high than too low, which misses our mark of 20%. Between cases that share an adatom or a substrate and differ by over 0.1 eV, it has the right order in 169 of 186 pairs, with a mean error of 47% of the mean difference. The measurements have errors too, and those of different laboratories sometimes differ severalfold. Only 9 of them aren't on metals (Ge(001), Si(001), TiO2(110), graphene), and there the median error is 31% (0.09 eV), or 26% in PBEsol.", "Against 26 measured adsorption energies of metal atoms, nearly all on metals, r²SCAN+rVV10's median error is 26% (0.53 eV; always guessing the measured median gives 15%), and it binds too strongly in 21. That misses our mark of 10%.", "A harder search from other starts, begun on another potential, was made for 19 random cases of this sort (4 slower ones, on the less symmetric faces above all, had not ended, and may do worse). It changed 1 of 18 barriers by over 0.03 eV (+0.12 eV), and 3 more had a value in only one of the searches. Rearranged structures are only met by chance, and it met one over 0.1 eV below the usual search's lowest in 4 of those cases. In one its lowest site was 0.1 eV (3%) lower.", "Thicker or wider slabs of this sort weren't tried with an adatom."], "meanings": "An adsorption energy is from the clean slab and the free atom, and is negative where the atom binds. A barrier for hopping is the highest saddle on the lowest route that was found from the adatom's lowest site to a copy of it, less that site's energy. A structure counts as rearranged, and not as a site, if an atom of the slab has left its place, or if the adatom lies over 2 Å below where it would touch the slab from above (by covalent radii).", "energies_eV": {"adsorption energy": {"r²SCAN+rVV10": -2.26, "rev-vdW-DF2": -2.242, "PBEsol": -2.476, "HSE06+D3(BJ)": -2.368}}, "not_found": ["r²SCAN+rVV10 has no barrier for hopping in the easiest direction, as it didn't converge on a saddle at the top of the path.", "rev-vdW-DF2 has no barrier for hopping in the easiest direction, as it didn't converge on a saddle at the top of the path.", "PBEsol has no barrier for hopping in the easiest direction, as it didn't converge on a saddle at the top of the path."], "agreement_between_methods": ["The adsorption energy spans 0.234 eV among these 4 methods, or 10% of their mean size.", "They agree on the sign of each energy that more than one of them gives."], "sites_and_saddles_in_r²SCAN+rVV10": {"lowest site": {"nearest_neighbours_A": "1 O at 1.78, 4 Mg at 2.76", "height_over_the_clean_slab's_outermost_atom_A": 1.72, "most_displaced_atom_of_the_slab": "Mg, by 0.10 Å", "adatom's_Bader_charge_e": -0.41, "adatom's_Hirshfeld_moment_muB": 0.0, "highest_filled_and_lowest_empty_level_at_the_sampled_k_points_from_the_vacuum_eV": {"r²SCAN+rVV10": [-5.31, -1.78], "HSE06+D3(BJ)": [-5.82, -1.42]}, "atoms_around_the_adatom_A": "S 0.00 0.00 0.00; O 0.00 0.00 -1.78; Mg -1.54 1.54 -1.70; Mg -1.53 -1.54 -1.70; Mg 1.54 1.54 -1.69; Mg 1.54 -1.54 -1.70; O -2.97 0.00 -1.74; O 0.00 -2.97 -1.74; O 0.00 2.97 -1.74; O 2.97 0.00 -1.74; Mg 0.00 0.00 -3.89"}, "other site 1": {"energy_over_the_lowest_site_eV": 1.196, "nearest_neighbours_A": "2 Mg at 2.60", "height_over_the_clean_slab's_outermost_atom_A": 2.11, "most_displaced_atom_of_the_slab": "Mg, by 0.08 Å", "adatom's_Bader_charge_e": -0.45, "adatom's_Hirshfeld_moment_muB": 1.37, "cell's_moment_muB": 2.0, "highest_filled_and_lowest_empty_level_at_the_sampled_k_points_from_the_vacuum_eV": {"r²SCAN+rVV10": [-5.81, -4.01]}, "atoms_around_the_adatom_A": "S 0.00 0.00 0.00; Mg 0.00 1.54 -2.09; Mg 0.00 -1.54 -2.10; O 1.51 0.00 -2.13; O -1.52 0.00 -2.13; O 1.49 2.98 -2.12; O 1.49 -2.98 -2.12; O -1.50 2.98 -2.12; O -1.50 -2.98 -2.12; Mg 2.98 1.50 -2.14; Mg 2.98 -1.51 -2.14; Mg -2.99 1.50 -2.14; Mg -2.99 -1.51 -2.14"}}, "in_the_other_searches": {"rev-vdW-DF2": {"lowest site": {"nearest_neighbours_A": "1 O at 1.81, 1 Mg at 2.77, 3 Mg at 2.78", "size_of_the_adatom's_moment_muB": 0.0}}, "PBEsol": {"lowest site": {"nearest_neighbours_A": "1 O at 1.79, 3 Mg at 2.75, 1 Mg at 2.76", "size_of_the_adatom's_moment_muB": 0.0}}}, "clean_surface": {"band_edges_on_a_Γ_centred_2x2_mesh_from_the_vacuum_eV": {"r²SCAN+rVV10": [-5.46, -1.36], "HSE06+D3(BJ)": [-6.11, -1.22]}, "the_same_at_the_k_points_of_the_adatom's_runs,_which_can_miss_the_edges": {"r²SCAN+rVV10": [-5.54, -1.15], "HSE06+D3(BJ)": [-6.19, -1.01]}}, "free_atom": {"moment_muB": {"r²SCAN+rVV10": 2.0, "rev-vdW-DF2": 2.0, "PBEsol": 2.0, "HSE06+D3(BJ)": 2.0}}, "run_times": ["r²SCAN+rVV10 relaxation of a clean slab (96 atoms): 101 s on 16 vCPUs (AMD EPYC).", "search for sites and paths on the learned potential PET-MAD-S v1.6.0 (97 atoms): 70 s on 8 vCPUs (AMD EPYC).", "r²SCAN+rVV10 single points that steer the search in the DFT code, 4 runs (97 atoms): 19 to 22 s each on one H100.", "search for sites and paths on the learned potential PET-MAD-S v1.6.0, corrected to the DFT points so far, 15 runs (97 atoms): 95 to 444 s each on 8 vCPUs (AMD EPYC, Intel Xeon).", "r²SCAN+rVV10 points that settle a minimum, and its search for lower states, in the DFT code, 4 runs (97 atoms): 38 to 62 s each on one H100.", "r²SCAN+rVV10 points that settle a saddle, and its search for lower states, in the DFT code, 4 runs (97 atoms): 56 to 339 s each on one H100.", "r²SCAN+rVV10 single point of a clean slab, with the search for lower states, in the DFT code (96 atoms): 78 s on 16 vCPUs (AMD EPYC).", "r²SCAN+rVV10 states of a free atom in the DFT code (1 atoms): 321 s on 8 vCPUs (AMD EPYC).", "r²SCAN+rVV10 single point of a clean slab, for its band edges, in the DFT code (96 atoms): 11 s on one H200.", "rev-vdW-DF2 relaxation of a clean slab, 2 runs (96 atoms): 23 to 86 s each on 16 vCPUs (AMD EPYC).", "rev-vdW-DF2 single point of a clean slab, with the search for lower states, in the DFT code (96 atoms): 56 s on 16 vCPUs (AMD EPYC).", "rev-vdW-DF2 states of a free atom in the DFT code (1 atoms): 233 s on 8 vCPUs (AMD EPYC 9755).", "rev-vdW-DF2 points that settle a minimum, and its search for lower states, in the DFT code, 4 runs (97 atoms): 27 to 61 s each on one H100.", "rev-vdW-DF2 single points that steer the search in the DFT code, 4 runs (97 atoms): 13 to 18 s each on one H100.", "rev-vdW-DF2 points that settle a saddle, and its search for lower states, in the DFT code, 4 runs (97 atoms): 52 to 281 s each on one H100.", "search for sites and paths on the learned potential PET-OMat-S v1.0.0, corrected to the DFT points so far (97 atoms): 78 s on 8 vCPUs (Intel Xeon).", "PBEsol relaxation of a clean slab, 2 runs (96 atoms): 11 to 59 s each on 16 vCPUs (AMD EPYC).", "PBEsol single point of a clean slab, with the search for lower states, in the DFT code (96 atoms): 64 s on 16 vCPUs (AMD EPYC).", "PBEsol states of a free atom in the DFT code (1 atoms): 117 s on 8 vCPUs (AMD EPYC).", "PBEsol points that settle a minimum, and its search for lower states, in the DFT code, 2 runs (97 atoms): 25 to 59 s each on one H100.", "PBEsol single points that steer the search in the DFT code, 3 runs (97 atoms): 15 to 24 s each on one H100.", "PBEsol points that settle a saddle, and its search for lower states, in the DFT code, 3 runs (97 atoms): 53 to 210 s each on one H100.", "HSE06+D3(BJ) single point of a clean slab, with the search for lower states, in the DFT code (96 atoms): 37 s on one H200.", "HSE06+D3(BJ) states of a free atom in the DFT code (1 atoms): 164 s on 8 vCPUs (AMD EPYC).", "HSE06+D3(BJ) single point of a clean slab, for its band edges, in the DFT code (96 atoms): 11 s on one H200.", "HSE06+D3(BJ) single points, with the search for lower states, in the DFT code (97 atoms): 32 s on one H100."]}